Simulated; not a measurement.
{"property": "how strain changes a hop's barrier", "host": "zinc-blende BN", "formula": "BN", "defect": "an interstitial Mo", "symbol": "Mo_i", "method": "Plane-wave PAW DFT, in a supercell of 256 sites with one k-point away from Γ, Gaussian smearing of 0.01 eV and no symmetry, at 0 K and without vibrations, dispersion or spin–orbit coupling. The starts are the lowest form and the highest saddle of the lowest path for long-range travel that a search with elastic bands had found in r²SCAN, without strain and with an older build. r²SCAN relaxed the atoms to 0.005 eV/Å without strain, and to 0.01 at each strain of the series. The saddle, to twice those forces, came from a minimum-mode search that tested its curvature and order once but not its ends, and was mostly followed by relaxations across that mode and our own Newton steps along it. HSE06 and PBEsol each moved the atoms again, without strain. Each method has its own lattice and elastic constants, and its cutoff's middle is 570 eV in r²SCAN, 510 eV in HSE06 and 510 eV in PBEsol. Each relaxed cell was searched for lower electronic states. A strained one starts from the unstrained structure and magnetic order, so another form may come lower under strain. Dipoles come from the stress less the perfect supercell's, averaged over the defect's own symmetry. Charged formation energies have Kumagai and Oba's correction, with r²SCAN's static permittivity and its slope in the strain. Their dipoles take the band edge's own slope, in place of the program's estimated offset. A barrier is a plain difference of energies.", "known_error": "This kind missed its check against measurements. The main methods missed five measured migration volumes, all small, by 93% of their mean size on average. Only one was in a host with a gap, germanium, where r²SCAN has the right sign but over twice the size. No saddle's anisotropy was checked. A migration volume can depend on the supercell's size, mostly in oxides and Ge. In r²SCAN a larger supercell changed 13 of 77 migration volumes by over 10% and 0.5 Å³, with a median of 19% among those. Ten of them were among the 32 in oxides, and two among the five in Ge.", "definitions": "Strain and stress are positive in tension. The conventional cell's a lies along x and its b in the plane of x and y, and tensors are listed as xx, yy, zz, yz, xz and xy. The elastic dipole is minus the formation energy's slope in the strain, with the atoms' chemical potentials fixed. The relaxation volume is that energy's slope in the pressure, where 1 Å³ is 6.24 meV/GPa. It's the crystal's change of volume at a fixed number of sites. An atom's listed neighbours are only its nearest, and may leave out bonds that are over about a tenth longer. A charged defect's values depend on where its electrons go, and have the Fermi level tied to the valence band's top unless they name the conduction band. Where a strain splits either edge, dipoles and slopes take its mean. The barrier is the saddle's energy over the lowest form's, which needn't lie beside it, and leaves out the defect's formation. The migration dipole is the saddle's less the mean over the lowest form's orientations, and a positive migration volume means that pressure raises the barrier. Under biaxial strain the crystal is a film on the named plane with a free face, and under uniaxial stress a bar along the named direction with free sides, both by linear elasticity. Slopes are for the printed orientation under each equivalent plane or direction. The series takes at each sign the one that lowers the energy most, as if the defect could turn, and does so for the form and the saddle separately, so it gives the easiest copy of this hop, which needn't be enough for long-range travel. The barrier's slopes hold only while a strain splits the lowest form's orientations by less than kT.", "notes": ["Another form lay within 0.15 eV of the lowest, and could fall below it under strain.", "This charge needn't be the stable one at a given Fermi level."], "host_crystal": {"space_group": "F-43m", "a_b_c_Å": {"r²SCAN": [3.61, 3.61, 3.61], "HSE06": [3.596, 3.596, 3.596], "PBEsol": [3.606, 3.606, 3.606]}, "volume_per_atom_Å3": {"r²SCAN": 5.88, "HSE06": 5.81, "PBEsol": 5.86}, "bulk_modulus_GPa": {"r²SCAN": 390, "HSE06": 404, "PBEsol": 386}, "elastic_constants_in_r²SCAN_GPa": {"C11": 823, "C12": 174, "C44": 467}, "band_gap_eV": {"r²SCAN": 5.0, "HSE06": 5.8, "PBEsol": 4.29}, "gap_under_pressure_meV_per_GPa": {"r²SCAN": 3.3, "HSE06": 3.3, "PBEsol": 2.7}}, "lowest_form": {"charge": 2, "net_spin_μB": 0, "structure_in_r²SCAN": {"point_group_within_0.04_Å": "m", "in_words": "One Mo lies between the sites, with 6 N at 1.87 to 2.13 Å and 4 B at 1.95 to 1.98 Å. One B has 3 N at 1.36 to 1.49 Å, and lies 0.68 Å from a site of B, which in the perfect crystal has 4 neighbours at a mean 1.56 Å. The host's other largest moves are B by 0.52 Å, B by 0.43 Å, B by 0.43 Å and N by 0.40 Å.", "nearest_atoms_Å": ["B 0.37 0.65 -0.65", "Mo -0.37 -0.65 0.65", "N 1.45 1.24 -1.24", "N -0.37 1.31 0.47", "N -0.37 -0.47 -1.31", "N 1.49 -0.68 0.68", "B -1.71 -0.02 1.92", "B -1.71 -1.92 0.02", "B 0.17 -1.98 1.98", "N -0.61 -2.72 0.85", "N -0.61 -0.85 2.72", "N -2.48 -0.83 0.83"]}, "Bader_charges_and_volumes_in_r²SCAN": "Mo +1.20 e and 9.3 Å³; B +2.18 e and 1.5 Å³; the perfect host's B +2.26 e and 1.5 Å³; the perfect host's N -2.26 e and 10.3 Å³", "elastic_dipole_eV": {"r²SCAN": [56.5, 62.4, 62.4, -37.0, -21.1, 21.1], "HSE06": [56.4, 62.5, 62.5, -36.9, -20.9, 20.9], "PBEsol": [54.8, 59.9, 59.9, -34.4, -20.1, 20.1]}, "relaxation_volume_Å3": {"r²SCAN": 24.8, "HSE06": 24.0, "PBEsol": 24.1}, "relaxation_volume_with_the_Fermi_level_at_the_conduction_band_Å3": {"r²SCAN": 25.9, "HSE06": 25.0, "PBEsol": 25.0}}, "saddle": {"charge": 2, "net_spin_μB": 0, "structure_in_r²SCAN": {"point_group_within_0.04_Å": "1", "in_words": "One Mo has 3 N at 1.85 to 1.95 Å, 1 B at 1.90 Å, 3 B at 2.19 to 2.25 Å and 3 N at 2.30 to 2.46 Å, and lies 0.64 Å from a site of B, which in the perfect crystal has 4 neighbours at a mean 1.56 Å. One B lies between the sites, with 3 N at 1.48 to 1.55 Å, 2 B at 1.77 to 1.80 Å and 1 Mo at 1.90 Å. One N has 3 B at 1.48 to 1.50 Å and 1 Mo at 1.95 Å, and lies 0.47 Å from a site of N, which in the perfect crystal has 4 neighbours at a mean 1.56 Å. The host's other largest moves are N by 0.44 Å and N by 0.36 Å.", "nearest_atoms_Å": ["B 0.23 -0.61 0.66", "N -0.42 -0.56 -0.66", "Mo 0.18 1.17 0.01", "N 1.55 -0.22 1.23", "B 0.60 -1.18 -1.57", "B -1.44 -1.13 0.28", "N -0.30 -1.94 1.26", "B 0.61 -1.04 2.33", "N 1.73 1.87 -0.74", "N -0.55 1.91 1.54", "B -1.30 0.83 -1.56", "B -1.31 2.72 0.47", "B 0.66 2.71 -1.57", "N -2.12 1.69 -0.53", "N -0.31 3.52 -0.54"]}, "Bader_charges_and_volumes_in_r²SCAN": "Mo +1.34 e and 10.0 Å³; B +1.74 e and 2.3 Å³; N -2.16 e and 8.8 Å³", "elastic_dipole_eV": {"r²SCAN": [48.5, 57.0, 50.5, 6.8, -12.4, 0.5], "HSE06": [48.3, 57.8, 50.7, 6.6, -12.6, 0.3], "PBEsol": [46.5, 55.1, 48.6, 6.2, -12.0, 0.4]}, "relaxation_volume_Å3": {"r²SCAN": 21.3, "HSE06": 20.7, "PBEsol": 20.8}, "relaxation_volume_with_the_Fermi_level_at_the_conduction_band_Å3": {"r²SCAN": 22.4, "HSE06": 21.8, "PBEsol": 21.6}}, "hop": {"largest_moves_between_its_ends": "B by (-0.3, -1.1, 0.2) Å and Mo by (0.5, -0.7, 0.6) Å", "barrier_eV": {"r²SCAN": 1.71, "HSE06": 1.6, "PBEsol": 1.64}, "migration_dipole_eV": {"r²SCAN": [-11.9, -3.4, -9.9, 6.8, -12.4, 0.5], "HSE06": [-12.3, -2.7, -9.8, 6.6, -12.6, 0.3], "PBEsol": [-11.7, -3.1, -9.7, 6.2, -12.0, 0.4]}, "migration_volume_Å3": {"r²SCAN": -3.5, "HSE06": -3.3, "PBEsol": -3.4}, "slopes_of_the_barrier": {"meV_per_%_of_biaxial_strain": {"(0 0 1)": {"r²SCAN": 112, "HSE06": 107, "PBEsol": 104}, "(0 1 0)": {"r²SCAN": 204, "HSE06": 209, "PBEsol": 200}, "(1 0 0)": {"r²SCAN": 83, "HSE06": 71, "PBEsol": 74}}, "meV_per_%_of_strain_under_uniaxial_stress": {"[1 1 0]": {"r²SCAN": 51, "HSE06": 51, "PBEsol": 48}, "[1 -1 0]": {"r²SCAN": 61, "HSE06": 56, "PBEsol": 57}, "[1 0 -1]": {"r²SCAN": -21, "HSE06": -19, "PBEsol": -18}, "[0 1 1]": {"r²SCAN": -26, "HSE06": -30, "PBEsol": -24}, "[0 1 -1]": {"r²SCAN": 110, "HSE06": 102, "PBEsol": 99}, "[1 0 1]": {"r²SCAN": 226, "HSE06": 230, "PBEsol": 220}}}, "classical_rates_with_an_assumed_prefactor_of_1e13_per_s": {"at_400_°C": {"log10_of_hops_per_s": {"r²SCAN": 0.2, "HSE06": 1.0, "PBEsol": 0.7}, "factor_at_1_GPa_of_pressure": {"r²SCAN": 1.5, "HSE06": 1.4, "PBEsol": 1.4}, "range_of_the_methods_in_decades": 0.8}}}, "agreement_of_the_methods": "Each of the defect's volumes and slopes has 3 methods. Of the 14 that aren't close to zero, they agree on every sign, and their range is a median 5% of the largest size.", "series_in_r²SCAN": {"hydrostatic_pressure": {"volume_change_%": [-1.5, 0.0, 1.5], "pressure_GPa": [6.04, 0.0, -5.69], "lowest_form": {"mean_distance_from_Mo_to_its_3_nearest_N_Å": [1.924, 1.932, 1.94]}, "saddle": {"mean_distance_from_Mo_to_its_3_nearest_N_Å": [1.882, 1.888, 1.895]}, "barrier_eV": [1.579, 1.707, 1.832]}, "biaxial_strain_on_(0 0 1)_unless_another_is_named": {"strain_%": [-2.0, -1.0, 0.0, 1.0, 2.0], "stress_GPa": [-19.91, -9.59, 0.0, 8.9, 17.17], "volume_change_per_unit_strain": 1.58, "lowest_form": {"plane": ["(0 0 1)", "(0 0 1)", null, "(1 0 0)", "(1 0 0)"], "mean_distance_from_Mo_to_its_3_nearest_N_Å": [1.916, 1.924, 1.932, 1.941, 1.949]}, "saddle": {"plane": ["(0 1 0)", "(0 1 0)", null, "(1 0 0)", "(1 0 0)"], "mean_distance_from_Mo_to_its_3_nearest_N_Å": [1.873, 1.881, 1.888, 1.894, 1.9]}, "barrier_eV": [1.328, 1.524, 1.707, 1.845, 1.983]}, "uniaxial_stress_along_[1 1 0]_unless_another_is_named": {"strain_%": [-1.0, 0.0, 1.0], "stress_GPa": [-9.6, 0.0, 8.99], "volume_change_per_unit_strain": 0.79, "lowest_form": {"direction": ["[0 1 1]", null, "[0 1 -1]"], "mean_distance_from_Mo_to_its_3_nearest_N_Å": [1.928, 1.932, 1.937]}, "saddle": {"direction": ["[1 0 1]", null, "[0 1 1]"], "mean_distance_from_Mo_to_its_3_nearest_N_Å": [1.887, 1.888, 1.895]}, "barrier_eV": [1.817, 1.707, 2.07]}}, "run_times": ["r²SCAN relaxation and search for lower states of the perfect supercell, in the DFT code (256 atoms): 100 s on 8 vCPUs (AMD EPYC).", "r²SCAN relaxation and search for lower states, in the DFT code (257 atoms): 953 s on 8 vCPUs (Intel Xeon).", "r²SCAN relaxations and searches for lower states under strain of the perfect supercell, in the DFT code, 7 runs (256 atoms): 153 to 431 s each on 8 vCPUs (AMD EPYC).", "r²SCAN relaxations and searches for lower states under strain, in the DFT code (257 atoms): 2,213 s on 8 vCPUs (AMD EPYC).", "r²SCAN saddle search and search for lower states, in the DFT code (257 atoms): 682 s on 8 vCPUs (AMD EPYC).", "r²SCAN saddle searches and searches for lower states under strain, in the DFT code (257 atoms): 1,766 s on 8 vCPUs (AMD EPYC).", "HSE06 relaxation and search for lower states of the perfect supercell, in the DFT code (256 atoms): 29 s on one H200.", "HSE06 relaxation and search for lower states, in the DFT code (257 atoms): 31 s on one H100.", "HSE06 saddle search and search for lower states, in the DFT code (257 atoms): 63 s on one H100.", "PBEsol relaxation and search for lower states of the perfect supercell, in the DFT code (256 atoms): 63 s on 8 vCPUs (AMD EPYC).", "PBEsol relaxation and search for lower states, in the DFT code (257 atoms): 130 s on 8 vCPUs (AMD EPYC 9755).", "PBEsol saddle search and search for lower states, in the DFT code (257 atoms): 181 s on 8 vCPUs (AMD EPYC 9755)."]}